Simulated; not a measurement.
{"formula": "MgNiGe", "space_group": "Pnma", "property": "relaxed structure and formation energy", "method": {"name": "r²SCAN", "program": "dft", "known_error": "On alloys and other crystals with few anions or none in our tests, it missed measured formation enthalpies by 0.05 eV per atom and volumes by 1.5% on average. Its competing phases and elements may have used any of our builds. Put on one zero, their energies agreed within 0.13 meV per atom in nine of ten, but about one magnetic run in fifty ended in another state."}, "notes": ["The hull is built from a list of measured and predicted phases of these elements, in the same method. Most of those were relaxed by a learned potential and then loosely by DFT, which in a few left the potential's cell as it was.", "In our tests the cohesive energies of 22 transition metals missed by 0.4 eV per atom on average, and a compound carries its elements' errors in proportion.", "The states at the Fermi level are averaged over about 0.1 eV.", "The formation energy is relative to hcp Mg, ferromagnetic fcc Ni and diamond Ge."], "caution": "Some of these results are doubtful; see the notes after them.", "structure": {"cell": {"a": 6.449, "b": 4.044, "c": 6.879}, "sites": [["Mg", "4c", 0.0035, 0.25, 0.1886], ["Ni", "4c", 0.3464, 0.25, 0.9444], ["Ge", "4c", 0.2094, 0.25, 0.6175]], "relaxed_in": "r²SCAN", "before_relaxation": {"source": "a calculated one from the Open Quantum Materials Database", "space_group": "Pnma", "cell": {"a": 6.302, "b": 3.929, "c": 7.427}, "sites": [["Mg", "4c", 0.0235, 0.25, 0.1753], ["Ni", "4c", 0.2865, 0.25, 0.866], ["Ge", "4c", 0.166, 0.25, 0.5579]]}}, "values": {"formation_energy_eV_per_atom": -0.363, "energy_above_hull_meV_per_atom": 0, "cohesive_energy_eV_per_atom": 3.78, "band_gap_eV": 0.0, "states_at_fermi_level_per_eV_per_atom": 0.39, "unenhanced_sommerfeld_coefficient_mJ_per_K2_per_mol_of_atoms": 0.92, "density_g_per_cm3": 5.76, "volume_Å3_per_atom": 14.95, "magnetic_order": "none", "dimensions_of_bonding": 3, "is_polar": false, "nearest_neighbours_Å": {"Ni–Ge": 2.37, "Mg–Ni": 2.72}, "neighbours": {"Mg": "6 Ni at 2.72 to 3.17 Å, 5 Ge (4 at 2.78 and 1 at 2.83 Å) and 4 Mg (2 at 3.29 and 2 at 3.33 Å) [1 more Ge at 3.24 Å]", "Ni": "4 Ge (2 at 2.37, 1 at 2.38 and 1 at 2.42 Å), 6 Mg at 2.72 to 3.17 Å and 2 Ni at 2.93 Å", "Ge": "4 Ni (2 at 2.37, 1 at 2.38 and 1 at 2.42 Å) and 5 Mg (4 at 2.78 and 1 at 2.83 Å) [1 more Mg at 3.24 Å]"}, "shortest_distances_of_other_pairs_Å": {"Ge–Ge": 3.7}, "lowest_mixture_of_other_formulas": [{"formula": "Mg4Ni7Ge6", "space_group": "Im-3m", "share_of_atoms": 0.63, "formation_energy_eV_per_atom": -0.354, "structure_is_by_analogy": true}, {"formula": "Mg2Ge", "space_group": "Fm-3m", "share_of_atoms": 0.236, "formation_energy_eV_per_atom": -0.351, "structure_is_from": "the Materials Project"}, {"formula": "Mg6Ni16Ge7", "space_group": "Fm-3m", "share_of_atoms": 0.134, "formation_energy_eV_per_atom": -0.357, "structure_is_from": "the Materials Project"}], "energy_above_that_mixture_meV_per_atom": -9}, "measured": ["Measured at an unlisted temperature: a = 6.474 Å, b = 4.072 Å and c = 6.943 Å (Hlukhyy et al., Inorganic Chemistry, 2013; COD 4335168). The relaxed volume is 2.0% smaller. In the measured cell, the relaxed fractional coordinates put every atom within 0.02 Å of its measured place.", "Measured: volume 15.25 Å³/atom (293 K, diffraction)."], "notes_on_the_results": {"notes": ["DFT reaches this structure both by itself and after a learned potential has taken the relaxation's first steps. No distortion of lower symmetry was looked for, except any that an order of spins or orbitals brings, so the crystal may be unstable against one.", "The crystal's relaxation moved far from the starting structure.", "Another structure of this formula, one built by analogy with a form of MgCoGe, in space group P4/nmm, lies 28 meV per atom above the crystal.", "The relaxed crystal is itself among the listed phases, one from the Materials Project, and the Materials Project or the COD lists a sample in its space group.", "No lower state came from starting with parallel or opposed spins."]}, "run_times": {"relaxation_and_ground_state": ["The learned potential PET-OMat, first guess at the structure, which DFT may not use (12 atoms): 9 s on 4 vCPUs (AMD EPYC).", "r²SCAN single point, 11 runs (12 atoms): from 10 s (54 k-points, spin-polarised) to 46 s (200 k-points, spin-polarised, light settings) on 4 vCPUs (AMD EPYC), summing to 4.2 min.", "r²SCAN single point, 3 runs (spin-polarised, light settings): from 7 s (12 atoms, 200 k-points) to 14 s (24 atoms, 96 k-points) on 16 vCPUs (AMD EPYC), summing to 34 s.", "r²SCAN relaxation, 2 runs (12 atoms): 15 s (224 k-points, 6 steps) and 15 s (480 k-points, 4 steps) on 16 vCPUs (AMD EPYC).", "r²SCAN relaxation, 2 runs (12 atoms, 90 k-points): 11 s (2 steps) and 38 s (9 steps) on 4 vCPUs (AMD EPYC).", "r²SCAN single point with band energies (12 atoms, 240 k-points, bands at 238 k-points): 16 s on 16 vCPUs (AMD EPYC).", "Together these used 42 vCPU-minutes."]}}